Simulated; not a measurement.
{"formula": "Na4Al3Ge3O12Br", "space_group": "P-43n", "property": "orbital make-up of the electronic states", "method": {"name": "r²SCAN, with Löwdin's projections of the states", "program": "our DFT code", "known_error": "In our tests on 61 crystals, our DFT code and VASP agreed within 0.05 eV on a centre and 1 point on a share nine times in ten, but another choice of orbitals often changes a share by 10 to 60% of itself, and typically moves a centre by 0.1 eV, or by 0.3 for an early metal's d and 0.7 for a metal's p."}, "notes": ["Our DFT code projects the states on free atoms' orbitals, made orthogonal by Löwdin's method, and our own script averages over energy, so counts and shares are approximate.", "A shell's centre is the mean energy of the middle 80% of its filled states, over all its element's atoms, and its marks are the means around their 10% and 90% points. Its count includes its share of the bonds, so a formally empty shell has one too.", "What a shell has below the lowest energy that is counted, as in the 2s bands of N, O and F, is left out, so its count can be short.", "Energies are from the valence-band top, and states are counted down to −12 eV, or −17 for Ge 4s. A shell may have gaps between its marks, so its centre is a mean and needn't be a level. Weight in a distant band can pull a mark far out, and the centre too.", "The shares of the highest filled and the lowest empty state are means over any states that are degenerate with them. Those within 0.3 eV can differ, since a flatter band nearby can outweigh that state.", "These states are calculated without spin–orbit coupling, which would split Br 4p.", "The remaining notes are on the crystal's structure and ground state.", "The gap in r²SCAN is typically 20 to 30% too narrow, by our tests."], "caution": "Some of these results are doubtful; see the notes after them.", "structure": {"cell": {"a": 9.091}, "sites": [["Na", "8e", 0.1807, 0.1807, 0.1807], ["Al", "6c", 0.25, 0.5, 0], ["Ge", "6d", 0.25, 0, 0.5], ["O", "24i", 0.0704, 0.3559, 0.6447], ["Br", "2a", 0, 0, 0]], "relaxed_in": "r²SCAN", "starting_structure": "a measured one from the Crystallography Open Database"}, "values": {"filled_shells": {"Al 3p": {"electrons_per_atom": 0.7, "centre_eV": -2.79, "lower_mark_eV": -5.0, "upper_mark_eV": -1.0}, "Ge 4s": {"electrons_per_atom": 0.5, "centre_eV": -6.8, "lower_mark_eV": -7.2, "upper_mark_eV": -5.8}, "Ge 4p": {"electrons_per_atom": 1.0, "centre_eV": -3.62, "lower_mark_eV": -4.7, "upper_mark_eV": -1.8}, "O 2p": {"electrons_per_atom": 5.2, "centre_eV": -1.85, "lower_mark_eV": -4.9, "upper_mark_eV": -0.4}, "Br 4p": {"electrons_per_atom": 5.7, "centre_eV": -0.03, "lower_mark_eV": -0.2, "upper_mark_eV": 0.0}}, "shares_within_0.3_eV_of_the_valence_band_top_percent": {"Br 4p": 63, "O 2p": 35, "the rest": 2}, "shares_within_0.3_eV_of_the_conduction_band_bottom_percent": {"Ge 4s": 11, "O 2p": 6, "Al 3p": 1, "the rest": 82}, "shares_of_the_highest_filled_state_percent": {"Br 4p": 82, "O 2p": 16, "the rest": 2}, "shares_of_the_lowest_empty_state_percent": {"Ge 4s": 10, "O 2p": 4, "the rest": 86}}, "ground_state": {"method": "r²SCAN", "program": "our DFT code", "energy_above_hull_meV_per_atom": 0, "magnetic_order": "none"}, "notes_on_the_results": {"notes": ["The rest of the states lies in shells that aren't named, such as most elements' outer s, or in no orbital, as between the atoms. At the conduction-band bottom it is so large that the named shells are a poor description. Most metals' empty p shells aren't projected on, so their neighbours' counts and shares take in part of that weight."]}, "run_times": {"this_property": ["Our DFT code, r²SCAN single point with density of states (46 atoms, 3×3×3 k-mesh, 6×6×6 k-mesh for the density of states): 62 s on 16 vCPUs (AMD EPYC)."]}}